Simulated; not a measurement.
{"formula": "Lu3TaO7", "space_group": "Cmcm", "property": "large polarons", "method": {"name": "r²SCAN, by Fröhlich's model and Feynman's solution of it, from the band masses, the Born charges and the vibrations at Γ", "program": "dft", "known_error": "In our tests on six simple semiconductors and halides, the electrons' coupling lay within 20% of the value that follows from measurements in five (listed by Devreese, arXiv:cond-mat/0004497) and was half of it in CuCl (whose measured phonon we took from memory), and holes, edges of d or f bands and compounds of Pb, Bi or Po weren't tested."}, "notes": ["The values leave out spin–orbit coupling.", "The remaining notes are on the crystal's structure and ground state.", "In a wide-gap oxide of Ti, V, Nb, Ta, Mo or W, the gap in r²SCAN is typically 0 to 15% below the measured edge of absorption, by our tests."], "caution": "Some of these results are doubtful; see the notes after them.", "structure": {"cell": {"a": 10.368, "b": 7.22, "c": 7.358}, "sites": [["Lu", "4a", 0, 0, 0], ["Lu", "8g", 0.2305, 0.2848, 0.25], ["Ta", "4b", 0, 0.5, 0], ["O", "4c", 0, 0.414, 0.25], ["O", "8g", 0.1332, 0.0208, 0.25], ["O", "16h", 0.1306, 0.3053, 0.5372]], "relaxed_in": "r²SCAN", "starting_structure": "a calculated one from the Materials Project"}, "values": {"electron_frohlich_coupling": null, "electron_polaron_binding_meV": null, "electron_polaron_mass_m_e": null, "hole_frohlich_coupling": null, "hole_polaron_binding_meV": null, "hole_polaron_mass_m_e": null, "mean_longitudinal_polar_phonon_meV": null}, "ground_state": {"method": "r²SCAN", "program": "dft", "energy_above_hull_meV_per_atom": 47, "magnetic_order": "none"}, "notes_on_the_results": {"notes": ["A vibration at Γ is imaginary, at 84i cm⁻¹, so the crystal would distort. That vibration's kinetic energy is 72% Lu and 27% O. The model can't be solved with that vibration. ε∞, which doesn't depend on the vibrations, is 4.43.", "The remaining notes are on the crystal's structure and ground state.", "Another structure of this formula, one built by analogy with a form of Er₃TaO₇, in space group P-1, lies 38 meV per atom below the crystal."]}, "run_times": {"this_property": ["r²SCAN DFPT Γ-point phonons, permittivity and Born charges with their ground state (22 atoms, 45 k-points, further k-points of its own for the field's response): 80 s on 16 vCPUs (AMD EPYC).", "r²SCAN single point with band energies, 2 runs (22 atoms, 45 k-points): 13 s (bands at 91 k-points) and 22 s (bands at 56 k-points) on 16 vCPUs.", "r²SCAN single point with band energies, 3 runs (22 atoms, 45 k-points, bands at 4 k-points): 11 to 15 s each on 4 vCPUs, summing to 39 s.", "Together these used 33 vCPU-minutes."]}}